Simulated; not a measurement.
{"formula": "CrSb2", "space_group": "Pnnm", "property": "sound speeds, the Debye temperature, and rough estimates of the thermal conductivity", "method": {"name": "Christoffel's equation for sound, starting from the crystal as relaxed in revPBE", "program": "dft", "run_in": "revPBE", "by_quantity": ["Debye temperature, longitudinal speed of sound, transverse speed of sound: revPBE, from the elastic constants"], "in_general": "The elastic constants, from strained cells in the ground state's own method, give the speeds and the Debye temperature. Cahill's model gives the conductivity of a glass, and Slack's formula a rough one for the crystal, with no scattering calculated and the anharmonicity guessed from Poisson's ratio. In our test on 51 measured crystals, with r²SCAN's elastic constants, Slack's was typically off by a factor of 2.6, either way. The ground state's own program gives the stresses. Our own scripts fit the elastic constants to them, and apply the published formulas."}, "structure": {"cell": {"a": 6.092, "b": 6.966, "c": 3.339}, "sites": [["Cr", "2a", 0, 0, 0], ["Sb", "4g", 0.1807, 0.3632, 0]], "relaxed_in": "revPBE", "starting_structure": "a measured one from the Crystallography Open Database"}, "values": {"longitudinal_sound_speed_of_a_polycrystal_in_km/s": 4.18, "shear_sound_speed_of_a_polycrystal_in_km/s": 2.48, "Debye_mean_of_the_sound_speeds_in_km/s": 2.73, "highest_sound_speed_in_any_direction_in_km/s": 4.62, "lowest_sound_speed_in_any_direction_in_km/s": 1.94, "acoustic_impedance_of_a_polycrystal_in_MRayl": 29.0, "Debye_temperature_from_the_elastic_constants_in_K": 283, "least_lattice_thermal_conductivity_at_300_K_by_Cahill's_model_in_W/(m_K)": 0.59, "lattice_thermal_conductivity_at_300_K_by_Slack's_formula_in_W/(m_K)": null}, "notes_on_the_results": {"notes": ["Sound, from the elastic constants by the DFT code's revPBE: in a polycrystal 4.18 km/s lengthwise and 2.48 in shear, from a bulk modulus of 64.2 GPa, a shear modulus of 42.7 GPa and a density of 6.93 g/cm³. Its acoustic impedance is 29.0 MRayl.", "The three waves' speeds in km/s are 4.22, 2.95 and 2.68 along a; 4.46, 2.95 and 1.94 along b; 3.95, 2.68 and 1.94 along c. Over all directions they range from 1.94 to 4.62.", "Debye temperature: 283 K, from a mean speed of 2.73 km/s, which is over the single crystal's directions and weights the slowest waves most.", "Cahill's model gives 0.59 W/(m K) at 300 K for the conductivity that its lattice would have as a glass, which is roughly the least that it could have.", "In revPBE it is a metal, whose electrons carry and scatter heat, so Slack's estimate is left out."]}, "run_times": {"this_calculation": ["revPBE relaxation in a fixed cell for the elastic constants, 9 runs (12 atoms, 504 k-points, spin-polarised): from 91 s (4 steps) to 8.4 min (5 steps) on 16 vCPUs, summing to 35 min."]}}